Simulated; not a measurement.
{"formula": "K2UOSe3", "space_group": "Immm", "property": "spin–orbit splittings at the band edges", "method": {"name": "r²SCAN with spin–orbit coupling", "program": "dft", "known_error": "In our tests on 11 semiconductors with no atom heavier than tellurium, r²SCAN's split-off energies were typically 5% under the measured ones (in Carrier and Wei, arXiv:cond-mat/0403409), while its gaps are usually too narrow, and its spin splittings have had only one test against measurement (Sakano et al., arXiv:1205.3005)."}, "notes": ["The bands, and so the gap, were made self-consistent with spin–orbit coupling, with no atom moved.", "The crystal has an inversion, which with time reversal keeps every level twofold, so no band's spins are split.", "Coordinates of k are in the reciprocal axes of the conventional cell.", "The remaining notes are on the crystal's structure and ground state.", "The ground state's two gaps alone don't show whether spin–orbit coupling has inverted the bands.", "With spin–orbit coupling a gap in r²SCAN+rVV10 is usually too narrow, unless the bands are inverted, so it needn't be nearer the real one than the gap without."], "caution": "Some of these results are doubtful; see the notes after them.", "structure": {"cell": {"a": 4.149, "b": 5.46, "c": 17.142}, "sites": [["K", "4i", 0, 0, 0.3451], ["U", "2a", 0, 0, 0], ["O", "2b", 0, 0.5, 0.5], ["Se", "2d", 0.5, 0, 0.5], ["Se", "4i", 0, 0, 0.1532]], "relaxed_in": "r²SCAN+rVV10", "starting_structure": "a calculated one from the Alexandria database"}, "values": {"r²SCAN_gap_without_the_coupling_eV": 0.56, "r²SCAN_gap_with_the_coupling_eV": 0.25, "valence_top_at": "zone-boundary point k = (0.5, 0.5, 0)", "conduction_bottom_at": "zone-boundary point k = (0.5, 0.5, 0)", "valence_spin_splitting_meV": 0, "valence_spin_splitting_coefficient_α_eV_Å": 0, "conduction_spin_splitting_meV": 0, "conduction_spin_splitting_coefficient_α_eV_Å": 0}, "ground_state": {"method": "r²SCAN+rVV10", "program": "dft", "energy_above_hull_meV_per_atom": 89, "magnetic_order": "none"}, "notes_on_the_results": {"notes": ["In so narrow a gap the coupling may have inverted the bands, which this calculation doesn't check.", "Without the coupling, neither edge is a threefold level that lies clear of the other bands, so no split-off energy is given.", "The remaining notes are on the crystal's structure and ground state.", "At its size, the gap in r²SCAN+rVV10 is typically 20 to 40% too narrow, by our tests, and can be under half the real one."]}, "run_times": {"this_property": ["r²SCAN single point, 2 runs (7 atoms): 10 s (64 k-points) and 20 s (240 k-points) on 4 vCPUs (Intel Xeon).", "r²SCAN single point with band energies, 2 runs (7 atoms, 120 k-points): 13 s (bands at 5 k-points) and 22 s (bands at 121 k-points) on 4 vCPUs (Intel Xeon).", "r²SCAN+SOC single point with band energies (7 atoms, 80 k-points, with a search for the band edges over many further k-points): 10 s on 16 vCPUs (Intel Xeon).", "Together these used 7.0 vCPU-minutes."]}}